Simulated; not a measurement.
{"formula": "HfTa2", "space_group": "P6_3/mmc", "property": "phonon-limited electrical resistivity", "method": {"name": "Harmonic phonons and their coupling to the electrons by linear response in PBEsol, with spin–orbit coupling, and then the Boltzmann equation, whose result our own script scales to the converged plasma energy", "program": "dft", "known_error": "In our tests on 16 heavy metals it gave 0.6 to 1.3 times the measured resistivities, and typically 0.85 times."}, "notes": ["Its metals are perfectly ordered here, and a real alloy of them may not be. The resistivity is the ordered model's. Scattering by disorder is left out, and can far outweigh the phonons', so the disordered alloy's may be many times higher.", "The mesh of phonons stands for a supercell 16 Å wide. The electrons' smearing of 0.4 eV, with which the phonons were calculated, can hide a weak charge-density wave. For the sums over the Fermi surface, the phonons and their coupling were interpolated onto a much denser mesh.", "The resistivity that is given without an axis is the inverse of the conductivity's mean over directions, the mean free path is a mean too, and the plasma energy a root mean square.", "In our tests on 19 superconductors, which were without spin–orbit coupling, λ in PBEsol missed the value inferred from experiment by a factor of 1.4 on average.", "It's in PBEsol since we don't run r²SCAN's linear response with spin–orbit coupling."], "caution": "Some of these results are doubtful; see the notes after them.", "values": {"resistivity_300K_microohm_cm": 100, "resistivity_by_axis_300K_microohm_cm": {"a": 88, "c": 150}, "resistivity_rise_300K_percent_per_K": 0.35, "resistivity_77K_microohm_cm": 20, "resistivity_of_8nm_wire_along_best_of_three_axes_300K_microohm_cm": 99, "current_weighted_mean_free_path_300K_nm": 1.5, "drude_lifetime_300K_fs": 5.6, "electronic_thermal_conductivity_by_wiedemann_franz_300K_W_per_m_K": 7.2, "plasma_energy_eV": 2.9, "plasma_energy_by_axis_eV": {"a": 3.2, "c": 2.4}, "root_mean_square_fermi_speed_1e6_m_per_s": 0.21, "states_of_both_spins_at_fermi_level_per_eV_per_atom": 1.38, "electron_phonon_coupling_lambda": 0.7, "transport_electron_phonon_coupling": 0.71, "phonon_energy_below_which_half_of_the_transport_coupling_lies_meV": 12, "phonon_energy_below_which_half_of_the_resistivity_at_77K_lies_meV": 11}, "structure": {"cell": {"a": 5.537, "c": 8.902}, "sites": [["Hf", "4f", "1/3", "2/3", 0.0631], ["Ta", "2a", 0, 0, 0], ["Ta", "6h", 0.8292, 0.6584, 0.25]], "relaxed_in": "r²SCAN", "starting_structure": "a calculated one from the Open Quantum Materials Database"}, "ground_state": {"method": "r²SCAN", "program": "dft", "energy_above_hull_meV_per_atom": 70, "magnetic_order": "none"}, "notes_on_the_results": {"notes": ["The values aren't for the structure given, but for the one to which it relaxes again in PBEsol without spin–orbit coupling, where its volume is 2.2% smaller.", "In μΩ cm, the resistivity is 1207 times the transport coupling, λ_tr, over the square of the plasma energy in eV, times 0.98 for how fully 300 K excites the phonons, and times 1.04 for the rest: the current favours the states that scatter least, and the bands change within kT of the Fermi level. The rise with temperature and the value at 77 K are by Ziman's formula, which at 77 K lay 10 to 80% above the full Boltzmann equation in our tests.", "The mean free path is so short that a real crystal's resistivity would begin to saturate, below the value given. The wire is a square one along a, the best of three directions at right angles, whose walls scatter every electron diffusely. Wires in other directions may differ: in our two tests on cubic metals, they gave up to 7% more in NiAl, and about twice as much in ReO₃.", "The mean free path isn't scaled to the converged plasma energy, and its convergence with the mesh for the Fermi surface wasn't checked. With an eighth of the points on the mesh for the Fermi surface, the resistivity comes out within 1%, and the wire's differs by under 1%. The full mesh's density of states is within 3% of the converged one. The phonons' own mesh wasn't refined. At q = (0.5, 0, 0) and q = (0.5, 0, 0.5) in the reciprocal axes of the cell that is given, where a distortion would double the primitive cell, the phonons are merely interpolated, so an instability there could be missed."]}, "run_times": {"this_property": ["PBEsol single point, 2 runs (12 atoms): 9 s (48 k-points) and 26 s (486 k-points) on 4 vCPUs (Intel Xeon).", "PBEsol relaxation (12 atoms, 245 k-points, 6 steps): 30 s on 4 vCPUs (Intel Xeon).", "PBEsol+SOC DFPT electron–phonon coupling with its ground state, Boltzmann resistivity and Eliashberg equations (12 atoms, 144 k-points, 18-point q-mesh, 3,888-point fine k- and q-mesh): 84 min on 60 vCPUs (Intel Xeon).", "Together these used 84 vCPU-hours."]}}